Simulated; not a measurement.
{"formula": "C7H4AgNO5", "space_group": "P2_1/c", "property": "refractive index and optical absorption", "method": {"name": "r²SCAN+rVV10 by independent particles, moved to HSE06's gap, without excitons, local fields, phonons or spin–orbit coupling", "program": "dft", "known_error": "In our tests on 54 crystals with direct gaps over 1.2 eV, it missed the refractive index measured below the gap by 3% on average, while Abbe numbers were about a quarter too high, and absorption near the edge was often only half the measured."}, "notes": ["Local fields would lower the index and the absorption most for light polarised perpendicular to its layers. In our tests on four layered semiconductors, that index less the one within the layers was 0.2 to 0.6 too high, so a large birefringence may be half the real one, and a small one many times too small or of the wrong sign.", "The onsets share the error of HSE06's gap. In our tests on 80 compounds of Cu or Ag, HSE06 missed the measured gap by 0.35 eV on average, and was usually too narrow.", "Coordinates of k are in the reciprocal axes of the conventional cell.", "The remaining notes are on the crystal's structure and ground state.", "r²SCAN+rVV10 puts Cu's and Ag's filled d levels too high, so such a compound's gap is typically 0.6 to 1.1 eV too narrow, and can close."], "caution": "The crystal's structure or ground state is in some doubt; see the notes after the results.", "values": {"refractive_index_at_long_wavelengths": 1.92, "electronic_permittivity": 3.67, "refractive_index_at_589_nm": 2.0, "refractive_index_at_589_nm_by_polarisation": {"at 28° from a": 1.63, "along b": 2.13, "at 52° from c": 2.19}, "birefringence_at_long_wavelengths": 0.466, "birefringence_at_589_nm": 0.554, "abbe_number": 13, "onset_of_direct_absorption_at_1_per_μm_eV": 3.22, "onset_above_band_gap_eV": 0.34, "onset_of_direct_absorption_at_10_per_μm_eV": 3.27, "direct_absorption_at_589_nm_per_μm": 0, "efficiency_of_an_ideal_solar_cell_0.5_μm_thick_by_direct_absorption_percent": 2.4}, "structure": {"cell": {"a": 3.467, "b": 31.177, "c": 7.342, "beta": 114.22}, "sites": [["Ag", "4e", 0.1764, 0.0267, 0.3895], ["C", "4e", 0.0646, 0.6469, 0.6554], ["C", "4e", 0.054, 0.1041, 0.8944], ["C", "4e", 0.1611, 0.569, 0.7475], ["C", "4e", 0.132, 0.1797, 0.977], ["C", "4e", 0.4205, 0.6271, 0.2824], ["C", "4e", 0.3815, 0.0947, 0.082], ["C", "4e", 0.4486, 0.1688, 0.161], ["O", "4e", -0.018, 0.1936, 0.4523], ["O", "4e", -0.0107, 0.031, 0.8043], ["O", "4e", 0.4903, 0.739, 0.2325], ["O", "4e", 0.4728, 0.5777, 0.9064], ["O", "4e", 0.4899, 0.5537, 0.3653], ["N", "4e", 0.3373, 0.7031, 0.1955], ["H", "4e", 0.0432, 0.2129, 0.9396], ["H", "4e", 0.1707, 0.6201, 0.1378], ["H", "4e", 0.3152, 0.654, 0.7997], ["H", "4e", 0.3313, 0.036, 0.0128]], "relaxed_in": "r²SCAN+rVV10", "starting_structure": "a measured one from the Crystallography Open Database"}, "ground_state": {"method": "r²SCAN+rVV10", "program": "dft", "energy_above_hull_meV_per_atom": 382, "magnetic_order": "none"}, "notes_on_the_results": {"notes": ["Every transition is moved up by 0.84 eV, which makes the least direct gap 3.22 eV, as in HSE06. The band gap in HSE06 is 2.87 eV, and without phonons nothing is absorbed between the two.", "The transition across r²SCAN+rVV10's least direct gap, at the zone-boundary point k = (0.5, 0, 0), is weak: its Kane energy 2|p|²/m is 0.08 eV, as a mean over polarisations. That is summed over the 2 transitions within about 0.03 eV of the lowest. The first transition at that point whose mean Kane energy is 1 eV or more lies 1.60 eV higher. But absorption is strong just above that gap, so the transition across the least direct gap doesn't describe the edge.", "Some polarisation reaches 1 per μm at 3.22 eV, and at 3.45 eV all of them do, a spread of 0.24 eV. The first polarisation lies at 54° from a and the last along b, 90° apart.", "Up to 10 eV, the mean ε₂, smoothed by 0.1 eV, has 5 peaks, of which the lowest in energy and the most prominent are 1.6 at 3.4 eV, 4.1 at 4.4 eV, 3.4 at 5.8 eV and 3.5 at 6.7 eV.", "Sunlight (AM1.5G) offers 2.6 mA/cm² above the band gap of 2.87 eV, of which a film 500 nm thick on a mirror, with no reflection at its front, absorbs 1.0 by direct transitions. With only the radiative loss of a perfect absorber with that gap, a film's efficiency would be 2.4%. With so indirect a gap a real film also absorbs with a phonon's help, as silicon does, and could be far more efficient.", "The remaining notes are on the crystal's structure and ground state.", "The crystal's relaxation moved far from the starting structure.", "Its volume ends 6% smaller than in the measured structure from which it began. The calculation leaves out thermal and zero-point expansion."]}, "run_times": {"this_property": ["HSE06 single point with band energies (72 atoms, 15 k-points, bands at 8 k-points): 45 s on 32 vCPUs (AMD EPYC).", "r²SCAN+rVV10 single point with independent-particle optics (72 atoms, 32 k-points, 347 bands, k·p interpolation between the k-points): 80 s on 16 vCPUs (AMD EPYC).", "r²SCAN+rVV10 single point with independent-particle optics (72 atoms, 32 k-points, 1 k-point for the optics, 93 empty bands): 61 s on 16 vCPUs (AMD EPYC).", "Together these used 62 vCPU-minutes."]}}